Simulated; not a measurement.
{"formula": "Zr2TaNi", "space_group": "P4/mmm", "property": "optical response and colour of a metal", "method": {"name": "r²SCAN", "program": "dft", "known_error": "In our tests on 21 metals, its reflectance near 633 nm missed the measured one by 4 percentage points in the median, but by 19 to 28 in copper, TiN and AuAl₂, and in an earlier test by 38 in VN."}, "notes": ["The spectrum is that of independent particles, without local fields or spin–orbit coupling. The free electrons' damping isn't calculated, but taken as 0.1 eV. The transitions between bands are smeared by 0.1 eV, and their lifetimes, which would smooth peaks and dips, are left out.", "A reflectance is a flat surface's at normal incidence, and the colour is that of its mirror reflection in daylight. They and ε are means over polarisations. The film is free-standing and has that mean ε, and the sunlight is AM1.5G. The sphere is far smaller than the wavelength, and a value for a range is a mean over photon energy.", "The lowest plasmon is taken as the first energy at which ε₁ rises through zero with an ε₂ under 2, or under 5 if that zero is sharp. The strongest peak of energy loss can lie far higher. Over 8 eV ε₁ often grazes zero, so the plasmon can be many eV wide, and another zero could have counted. Its energy hasn't been tested against measurement."], "values": {"unscreened_plasma_energy_of_free_electrons_eV": 3.85, "least_unscreened_plasma_energy_over_polarisations_eV": 3.47, "polarisation_of_plasmon_and_onset": "across c", "lowest_plasmon_eV": 18.05, "interband_onset_eV": null, "reflectance_percent": {"450 nm": 56, "550 nm": 66, "633 nm": 69, "650 nm": 68}, "permittivity_at_633_nm": {"ε1": -13, "ε2": 29}, "interband_ε2": {"0.5 eV": 76, "0.75 eV": 67, "1 eV": 53, "1.25 eV": 51, "1.5 eV": 45, "2 eV": 27, "3 eV": 13, "5 eV": 10}, "plasmonic_quality_−ε1/ε2_at_633_nm": 0.45, "colour_CIELAB": {"L*": 85, "a*": 0, "b*": 8, "C*": 8}, "sunlight_absorbed_by_an_opaque_piece_percent": 34, "daylight_through_a_10_nm_film_percent": 20, "width_of_hyperbolic_range_eV": 0.0, "absorption_of_a_small_sphere_in_water_um2_per_um3": {"400 to 700 nm": 15, "700 to 1350 nm": 3.0}, "mean_interband_ε2_from_800_to_2500_nm": 58}, "structure": {"cell": {"a": 3.109, "c": 7.621}, "sites": [["Zr", "2g", 0, 0, 0.2778], ["Ta", "1c", 0.5, 0.5, 0], ["Ni", "1d", 0.5, 0.5, 0.5]], "relaxed_in": "r²SCAN", "starting_structure": "a calculated one from the Alexandria database"}, "ground_state": {"method": "r²SCAN", "program": "dft", "energy_above_hull_meV_per_atom": 129, "magnetic_order": "none"}, "notes_on_the_results": {"notes": ["The free electrons' plasma energy is 3.85 eV (4.0 across c and 3.5 along c). The plasmon is given for light polarised across c, where the crystal conducts best. That polarisation's ε₁ first rises through zero at 0.75 eV, but with an ε₂ of 53 that is too damped to count as a plasmon. The lowest zero that is sharp, or has little loss, is the plasmon at 18.05 eV.", "For light polarised across c, the ε₂ of the transitions between bands is already over 1 at 0.3 eV, the lowest energy that is looked at, so no onset is given. A clear window, in which it stays under 1 just above the plasmon, is looked for only where the plasmon lies under 5 eV.", "At 633 nm, depending on the polarisation, it reflects 69% across c and 67% along c, a contrast of 2 points.", "The absorption of a small sphere of it in water has no strong, clear peak between 0.5 and 5 eV, but rises to 52 μm² per μm³ by 5 eV. The sphere's plasmon needs ε₁ near −3.5 and a small ε₂.", "From 0.78 eV to 1.40 eV, ε₁ is negative for one polarisation and positive for another, and that is the widest of several such stretches. But to count as hyperbolic it has to be larger in size than ε₂ in both, and no such range is 0.05 eV wide. Within that stretch it comes nearest at 1.16 eV, where ε is 15 + 47i across c and −22 + 55i along c."]}, "run_times": {"this_property": ["r²SCAN single point with independent-particle optics (4 atoms, 784 k-points, 196-point k-mesh for the optics, 72 bands, k·p interpolation between the k-points): 52 s on 4 vCPUs (Intel Xeon)."]}}